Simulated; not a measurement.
{"material": "HfO2 with Cr on 6.25% of the cation sites and compensating vacancies on 1.56% of the O sites, stress-free", "wanted": "its permittivity, stiffness and piezoelectric constants", "series": ["HfO2 with 2 X on cation sites and 1 anion vacancy, in a cell of 32 formula units, stress-free: the element X changes", "Fluorite oxides with 2 Cr on cation sites and 1 anion vacancy, in a cell of 32 formula units, stress-free: the host changes", "HfO2 with 2n Cr on cation sites and n anion vacancies, in a cell of 32 formula units, stress-free: the number n changes"], "method": "Plane-wave PAW DFT in our DFT code, at 0 K, in a neutral periodic cell of 32 formula units, Hf30Cr2O63, with a smooth cutoff centred at 570 eV (510 in HSE06). Structures were searched with the learned potential PET-MAD, and relaxed on the forces of r²SCAN+rVV10. The cations are in one fixed quasi-random arrangement. Vacancies and guest anions are on the lowest sites that a search of each stress-free phase found. The search for the tetragonal phase leans against forms in which Hf and Zr lose their eighth bond, so such a form can lie lower. The cell's edges are relaxed and its angles held, but for the monoclinic one. The moments of Cr start high and parallel, and there is no Hubbard U. Values in r²SCAN, PBEsol, LDA and HSE06 are each relaxed again in that functional, on its own lattice. Gaps are between the last filled and the first empty level on four k-points that include Γ, after a search for lower electronic states. Optical permittivities and Born charges are by perturbation theory, on k-points that our DFT code refines. The ions' harmonic response, the stiffness and the Berry phases are by finite differences on the k-point (¼, ¼, ¼), and in HSE06 on those four points.", "definitions": "Permittivities are relative and at fixed strain, stiffnesses are at fixed field, and piezoelectric constants are the proper ones. All are those of one domain, with no part from moving walls, hopping defects or a change of phase. Axes 1, 2 and 3 are x, y and z, which lie along or near each cell's a, b and c. In the polar phase a is the long axis, and c points along the polarisation as counted from the fluorite structure. The tetragonal phase has a cell like the fluorite's, and its fourfold axis is that of its largest shift, which is usually a. d33f is along c, with the plane across it clamped. A mean is a third of the trace. The effective polar frequency is that at which one vibration with all the Born charges' strength would give the ions' part of the permittivity. The shifts are means along axis 3, for a field or a strain along it, and linearity is tested only there. Coordinations are Hoppe's effective ones.", "known_errors": ["Mean errors of r²SCAN+rVV10 against measurements at room temperature, with marks that were set beforehand: monoclinic and polar fluorites' static permittivity, 17% on 4 values (mark 25%); bulk yttria-stabilised zirconia's static permittivity, 21% on 4 values (mark 20%) and 44% on 1 change with doping, which misses; doped tetragonal and cubic films' static permittivity, 41% on 6 values (mark 25%), which misses; yttria-stabilised zirconia's optical permittivity, 9% on 1 value (mark 10%).", "For HfO2 and its alloys alone, the sizes were off by these amounts: static permittivity −31 to +145% (8 values).", "For ZrO2 and its alloys alone, the sizes were off by these amounts: static permittivity −11 to +27% (6 values); optical permittivity +9% (1 value).", "Laboratories differ by up to about half on these permittivities. Stiffnesses, piezoelectric constants, strained films and uncompensated vacancies weren't checked against measurements.", "Against denser k-meshes, in one or two doped cells, the semilocal permittivities, stiffnesses and e33 moved by 0.2% at most, and the shears' e by under 2%, but the one k-point splits tetragonal HfO2's two equal principal values by up to 6%.", "In 16 polar cells VASP, along our DFT code's patterns of shifts, differed on average by 2.9% in the ions' part of ε33, 3.7% in e33 and 0.6% in C33.", "In 3 doped hafnias, the standard deviation between two or three quasi-random arrangements was 0 to 2% in the monoclinic phase's mean static permittivity, 1 to 5% in the polar one's, 18 to 39% in the tetragonal one's and 7 to 43% in e33.", "In 5 doped zirconias, the standard deviation between two or three quasi-random arrangements was 0 to 1% in the monoclinic phase's mean static permittivity, 1 to 10% in the polar one's, 2 to 7% in the tetragonal one's and 3 to 32% in e33."], "doubts": ["Some of these results are doubtful; see the notes after them."], "phases": {"polar orthorhombic (Pca2₁)": {"mean_static_permittivity": {"r²SCAN+rVV10": 20.4, "r²SCAN": 21.0, "PBEsol": 21.8, "LDA": 20.8, "HSE06": 20.3}, "static_permittivity_11_22_33": {"r²SCAN+rVV10": [18.4, 21.9, 20.9], "r²SCAN": [18.7, 22.7, 21.6], "PBEsol": [19.6, 23.8, 21.9], "LDA": [18.7, 22.7, 20.8], "HSE06": [18.0, 21.7, 21.2]}, "mean_optical_permittivity": {"r²SCAN+rVV10": 4.78, "r²SCAN": 4.75, "PBEsol": 5.23, "LDA": 5.28, "HSE06": 4.43}, "e33_C_per_m2": {"r²SCAN+rVV10": -1.46, "r²SCAN": -1.37, "PBEsol": -1.38, "LDA": -1.49, "HSE06": -1.4}, "e31_C_per_m2": {"r²SCAN+rVV10": -1.34, "r²SCAN": -1.58, "PBEsol": -1.29, "LDA": -1.03, "HSE06": -1.64}, "e32_C_per_m2": {"r²SCAN+rVV10": -1.24, "r²SCAN": -1.25, "PBEsol": -1.2, "LDA": -1.18, "HSE06": -1.23}, "e15_C_per_m2": {"r²SCAN+rVV10": -0.24, "r²SCAN": -0.3, "PBEsol": -0.22, "LDA": -0.12, "HSE06": -0.33}, "e24_C_per_m2": {"r²SCAN+rVV10": 0.53, "r²SCAN": 0.52, "PBEsol": 0.57, "LDA": 0.63, "HSE06": 0.44}, "d33_pm_per_V": {"r²SCAN+rVV10": -2.7, "r²SCAN": -2.3, "PBEsol": -2.6, "LDA": -3.0, "HSE06": -2.4}, "d31_pm_per_V": {"r²SCAN+rVV10": -2.2, "r²SCAN": -3.4, "PBEsol": -2.3, "LDA": -1.0, "HSE06": -3.9}, "d32_pm_per_V": {"r²SCAN+rVV10": -1.4, "r²SCAN": -1.3, "PBEsol": -1.4, "LDA": -1.5, "HSE06": -1.1}, "d15_pm_per_V": {"r²SCAN+rVV10": -3.0, "r²SCAN": -4.1, "PBEsol": -3.0, "LDA": -1.4, "HSE06": -4.9}, "d24_pm_per_V": {"r²SCAN+rVV10": 5.6, "r²SCAN": 5.4, "PBEsol": 6.5, "LDA": 6.8, "HSE06": 4.3}, "d33f_pm_per_V": {"r²SCAN+rVV10": -3.81, "r²SCAN": -3.59, "PBEsol": -3.81, "LDA": -3.91, "HSE06": -3.67}, "C11_C22_C33_GPa": {"r²SCAN+rVV10": [376, 402, 384], "r²SCAN": [351, 399, 383], "PBEsol": [357, 382, 366], "LDA": [397, 402, 382], "HSE06": [338, 404, 386]}, "C23_C13_C12_GPa": {"r²SCAN+rVV10": [132, 113, 150], "r²SCAN": [129, 101, 138], "PBEsol": [127, 110, 144], "LDA": [138, 130, 164], "HSE06": [128, 93, 133]}, "C44_C55_C66_GPa": {"r²SCAN+rVV10": [94, 85, 131], "r²SCAN": [92, 78, 126], "PBEsol": [86, 78, 123], "LDA": [91, 88, 133], "HSE06": [93, 74, 125]}, "Hill_bulk_and_shear_moduli_GPa": {"r²SCAN+rVV10": [216, 111], "r²SCAN": [206, 108], "PBEsol": [207, 103], "LDA": [227, 111], "HSE06": [202, 107]}, "gap_eV": {"r²SCAN+rVV10": 2.72, "r²SCAN": 2.68, "PBEsol": 1.6, "LDA": 1.48, "HSE06": 4.47}, "lattice_constants_A": {"r²SCAN+rVV10": [5.223, 5.01, 5.028], "r²SCAN": [5.24, 5.023, 5.044], "PBEsol": [5.22, 5.009, 5.026], "LDA": [5.171, 4.968, 4.98], "HSE06": [5.24, 5.026, 5.048]}, "what_explains_them_in_r²SCAN+rVV10": {"volume_per_cation_site_A3": 32.9, "density_g_per_cm3": 10.201, "by_element": {"Cr": {"coordination": 5.4, "bond_A": 2.004, "bader_charge_e": 1.87, "mean_born_charge_e": 3.4, "shift_against_O_pm_per_MV_per_cm": 0.41, "shift_against_O_pm_per_percent_of_strain": -1.38}, "Hf": {"coordination": 6.6, "bond_A": 2.125, "bader_charge_e": 2.73, "mean_born_charge_e": 5.19, "shift_against_O_pm_per_MV_per_cm": 0.67, "shift_against_O_pm_per_percent_of_strain": -1.04}, "O": {"coordination": 3.4, "bond_A": 2.117, "bader_charge_e": -1.36, "mean_born_charge_e": -2.58}}, "largest_shear_stress_that_the_held_shape_leaves_GPa": 0.8, "anions'_mean_polar_shift_A": 0.265, "moment_muB": 6.0, "vacancies'_and_guest_anions'_sites": [{"what": "anion vacancy", "bonded_sites": ["Cr", "Hf", "Hf", "Hf"], "nearest_dopant_A": 2.1}], "effective_polar_frequency_per_cm": 315, "ions'_part_of_the_permittivity_33": {"linear": 16.2, "between fields of ±1 MV/cm": 16.2}, "with_the_ions_clamped": {"e33_C_per_m2": 0.6, "C33_GPa": 448}, "ions'_part_of_e33_C_per_m2": {"linear": -2.06, "between strains of ±0.5%": -2.07}}}, "tetragonal (P4₂/nmc)": {"mean_static_permittivity": {"r²SCAN+rVV10": 61.2, "r²SCAN": 45.5, "PBEsol": 44.6, "LDA": 38.1, "HSE06": 34.4}, "static_permittivity's_principal_values": {"r²SCAN+rVV10": [17.6, 35.1, 130.8], "r²SCAN": [17.8, 35.8, 82.9], "PBEsol": [18.7, 41.9, 73.3], "LDA": [18.4, 40.4, 55.6], "HSE06": [17.6, 33.9, 51.8]}, "mean_optical_permittivity": {"r²SCAN+rVV10": 4.71, "r²SCAN": 4.68, "PBEsol": 5.15, "LDA": 5.2, "HSE06": 4.38}, "Hill_bulk_and_shear_moduli_GPa": {"r²SCAN+rVV10": [187, 51]}, "gap_eV": {"r²SCAN+rVV10": 2.27, "r²SCAN": 2.32, "PBEsol": 1.22, "LDA": 0.93, "HSE06": 4.22}, "lattice_constants_A": {"r²SCAN+rVV10": [5.206, 5.064, 5.049], "r²SCAN": [5.233, 5.078, 5.061], "PBEsol": [5.195, 5.066, 5.051], "LDA": [5.13, 5.025, 5.008], "HSE06": [5.229, 5.08, 5.063]}, "share_of_Hf_and_Zr_with_eight_bonds_of_those_that_vacancies_allow": {"r²SCAN+rVV10": 0.42, "r²SCAN": 0.38, "PBEsol": 0.46, "LDA": 0.57, "HSE06": 0.38}, "what_explains_them_in_r²SCAN+rVV10": {"volume_per_cation_site_A3": 33.28, "density_g_per_cm3": 10.084, "by_element": {"Cr": {"coordination": 5.4, "bond_A": 1.966, "bader_charge_e": 1.86, "mean_born_charge_e": 3.27, "shift_against_O_pm_per_MV_per_cm": -0.09}, "Hf": {"coordination": 6.4, "bond_A": 2.12, "bader_charge_e": 2.73, "mean_born_charge_e": 5.19, "shift_against_O_pm_per_MV_per_cm": 1.4}, "O": {"coordination": 3.2, "bond_A": 2.11, "bader_charge_e": -1.36, "mean_born_charge_e": -2.57}}, "largest_shear_stress_that_the_held_shape_leaves_GPa": 1.3, "anions'_mean_tetragonal_shift_along_a_b_c_A": [0.32, 0.01, 0.01], "moment_muB": 6.0, "vacancies'_and_guest_anions'_sites": [{"what": "anion vacancy", "bonded_sites": ["Cr", "Hf", "Hf", "Hf"], "nearest_dopant_A": 2.1}], "effective_polar_frequency_per_cm": 164, "ions'_part_of_the_permittivity_33": {"linear": 31.4, "between fields of ±1 MV/cm": 32.0}}}, "monoclinic (P2₁/c)": {"mean_static_permittivity": {"r²SCAN+rVV10": 17.1, "r²SCAN": 17.5, "PBEsol": 18.4, "LDA": 17.4, "HSE06": 16.8}, "static_permittivity's_principal_values": {"r²SCAN+rVV10": [14.4, 17.6, 19.3], "r²SCAN": [14.7, 17.9, 19.7], "PBEsol": [15.3, 18.6, 21.2], "LDA": [14.6, 17.9, 19.7], "HSE06": [14.3, 17.2, 18.8]}, "mean_optical_permittivity": {"r²SCAN+rVV10": 4.6, "r²SCAN": 4.57, "PBEsol": 5.02, "LDA": 5.07, "HSE06": 4.27}, "Hill_bulk_and_shear_moduli_GPa": {"r²SCAN+rVV10": [205, 99]}, "gap_eV": {"r²SCAN+rVV10": 2.22, "r²SCAN": 2.25, "PBEsol": 1.17, "LDA": 1.0, "HSE06": 4.09}, "lattice_constants_A": {"r²SCAN+rVV10": [5.277, 5.09, 5.149], "r²SCAN": [5.303, 5.11, 5.151], "PBEsol": [5.28, 5.092, 5.146], "LDA": [5.225, 5.044, 5.109], "HSE06": [5.306, 5.121, 5.146]}, "what_explains_them_in_r²SCAN+rVV10": {"angles_deg": [90.0, 90.0, 99.3], "volume_per_cation_site_A3": 34.12, "density_g_per_cm3": 9.834, "by_element": {"Cr": {"coordination": 5.3, "bond_A": 1.997, "bader_charge_e": 1.87, "mean_born_charge_e": 3.37, "shift_against_O_pm_per_MV_per_cm": 0.54}, "Hf": {"coordination": 6.6, "bond_A": 2.12, "bader_charge_e": 2.72, "mean_born_charge_e": 5.12, "shift_against_O_pm_per_MV_per_cm": 0.49}, "O": {"coordination": 3.4, "bond_A": 2.115, "bader_charge_e": -1.35, "mean_born_charge_e": -2.55}}, "largest_shear_stress_that_the_held_shape_leaves_GPa": 1.1, "moment_muB": 6.0, "vacancies'_and_guest_anions'_sites": [{"what": "anion vacancy", "bonded_sites": ["Cr", "Hf", "Hf"], "nearest_dopant_A": 2.0}], "effective_polar_frequency_per_cm": 346, "ions'_part_of_the_permittivity_33": {"linear": 13.0, "between fields of ±1 MV/cm": 13.0}}}}, "changes": {"from": "HfO2, stress-free", "the polar phase's mean static permittivity": {"r²SCAN+rVV10": -0.5, "r²SCAN": -0.6, "PBEsol": -0.5, "LDA": -0.3, "HSE06": -0.5, "methods_agree_on_the_sign": "yes"}, "the polar phase's e33, in C/m²": {"r²SCAN+rVV10": -0.06, "r²SCAN": -0.1, "PBEsol": -0.04, "LDA": -0.02, "HSE06": -0.1, "methods_agree_on_the_sign": "yes"}, "the polar phase's d33 with its plane clamped, in pm/V": {"r²SCAN+rVV10": -0.39, "r²SCAN": -0.49, "PBEsol": -0.39, "LDA": -0.27, "HSE06": -0.56, "methods_agree_on_the_sign": "yes"}, "the tetragonal phase's mean static permittivity": {"r²SCAN+rVV10": -18.4, "r²SCAN": -76.6, "PBEsol": -40.8, "LDA": -18.1, "HSE06": -46.9, "methods_agree_on_the_sign": "yes"}, "the monoclinic phase's mean static permittivity": {"r²SCAN+rVV10": -0.2, "r²SCAN": -0.1, "PBEsol": 0.2, "LDA": -0.1, "HSE06": -0.2, "methods_agree_on_the_sign": "too close to tell"}}, "r²SCAN+rVV10_structure_of_the_polar_phase": {"cell_A": [[10.446, 0.0, 0.0], [0.0, 10.02, 0.0], [0.0, 0.0, 10.056]], "fractional_positions": {"Cr": "0.9874 0.0053 0.9821; 0.7823 0.4991 0.7294", "Hf": "0.9829 0.9952 0.5007; 0.0159 0.7627 0.7563; 0.0270 0.7512 0.2556; 0.9787 0.4895 0.9987; 0.9866 0.4922 0.5014; 0.0133 0.2615 0.7536; 0.0157 0.2561 0.2485; 0.7662 0.9879 0.7549; 0.7596 0.0045 0.2472; 0.7260 0.7372 0.9806; 0.7332 0.7608 0.4947; 0.7667 0.4879 0.2565; 0.7349 0.2565 0.9997; 0.7339 0.2637 0.5113; 0.4870 0.9881 0.9995; 0.4841 0.9929 0.5010; 0.5135 0.7532 0.7450; 0.5190 0.7552 0.2491; 0.4795 0.4851 0.0010; 0.4847 0.4919 0.5045; 0.5147 0.2605 0.7534; 0.5169 0.2595 0.2561; 0.2657 0.9927 0.7549; 0.2653 0.9906 0.2502; 0.2305 0.7625 0.0025; 0.2347 0.7626 0.5063; 0.2632 0.4924 0.7521; 0.2668 0.4878 0.2504; 0.2306 0.2548 0.0005; 0.2337 0.2583 0.5022", "O": "0.8719 0.8569 0.8954; 0.8824 0.8536 0.6236; 0.8656 0.8523 0.3496; 0.9273 0.5931 0.8201; 0.8150 0.5905 0.5628; 0.9358 0.5859 0.3216; 0.8193 0.5971 0.0815; 0.8641 0.3548 0.8769; 0.8837 0.3613 0.6287; 0.8680 0.3517 0.3791; 0.8807 0.3546 0.1267; 0.9338 0.0878 0.8185; 0.8163 0.0907 0.5752; 0.9314 0.0900 0.3226; 0.8278 0.0777 0.0703; 0.6142 0.8863 0.8707; 0.6339 0.8965 0.6229; 0.6152 0.8972 0.3715; 0.6527 0.8781 0.1215; 0.6810 0.6483 0.8076; 0.5643 0.6663 0.5615; 0.6819 0.6569 0.3208; 0.5618 0.6549 0.0661; 0.6043 0.3753 0.8911; 0.6362 0.4005 0.6372; 0.6179 0.3950 0.3830; 0.6337 0.3915 0.1320; 0.6820 0.1521 0.8242; 0.5656 0.1636 0.5719; 0.6829 0.1630 0.3300; 0.5775 0.1448 0.0867; 0.3660 0.8523 0.8759; 0.3821 0.8573 0.6264; 0.3665 0.8535 0.3756; 0.3861 0.8555 0.1259; 0.4323 0.5862 0.8193; 0.3171 0.5919 0.5725; 0.4338 0.5867 0.3183; 0.3103 0.5891 0.0708; 0.3593 0.3557 0.8755; 0.3823 0.3562 0.6272; 0.3678 0.3544 0.3779; 0.3821 0.3498 0.1271; 0.4338 0.0899 0.8260; 0.3159 0.0899 0.5718; 0.4318 0.0901 0.3222; 0.3175 0.0863 0.0684; 0.1180 0.9026 0.8800; 0.1318 0.8974 0.6299; 0.1178 0.8942 0.3807; 0.1236 0.8941 0.1306; 0.1808 0.6638 0.8225; 0.0667 0.6618 0.5736; 0.1840 0.6585 0.3245; 0.0602 0.6636 0.0708; 0.1134 0.3982 0.8751; 0.1330 0.3947 0.6256; 0.1178 0.3939 0.3748; 0.1310 0.3941 0.1247; 0.1833 0.1645 0.8162; 0.0637 0.1622 0.5690; 0.1830 0.1595 0.3191; 0.0651 0.1597 0.0638"}}, "notes_on_the_results": {"doubts": ["In every method the tetragonal cell has distorted with the cell's own period, and only 38 to 57% of the Hf and Zr that could have eight bonds keep them. That can halve its permittivity.", "The methods disagree widely on the tetragonal phase's mean static permittivity: from 34.4 to 61.2."]}, "run_times": ["one phase's search with PET-MAD, and its r²SCAN+rVV10 relaxations in our DFT code, 6 runs (95 atoms): 1,717 to 6,096 s each on 8 vCPUs (AMD EPYC).", "r²SCAN+rVV10 relaxations and responses to fields and strains, for 3 phases, in our DFT code (95 atoms): 12,531 s on 16 vCPUs (AMD EPYC).", "the phases relaxed again in r²SCAN, in our DFT code, with steps from PET-MAD (95 atoms): 890 s on 8 vCPUs (AMD EPYC).", "r²SCAN relaxations and responses to fields and strains, for 3 phases, in our DFT code (95 atoms): 8,369 s on 16 vCPUs (AMD EPYC).", "the phases relaxed again in PBEsol, in our DFT code, with steps from PET-MAD (95 atoms): 613 s on 8 vCPUs (AMD EPYC).", "PBEsol relaxations and responses to fields and strains, for 3 phases, in our DFT code (95 atoms): 2,941 s on 16 vCPUs (AMD EPYC).", "the phases relaxed again in LDA, in our DFT code, with steps from PET-MAD (95 atoms): 568 s on 8 vCPUs (AMD EPYC).", "LDA relaxations and responses to fields and strains, for 3 phases, in our DFT code (95 atoms): 3,470 s on 16 vCPUs (AMD EPYC).", "HSE06 relaxations and responses to fields and strains, for 3 phases, in our DFT code (95 atoms): 1,238 s on one H200."]}